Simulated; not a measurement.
{"formula": "NiTaO4", "space_group": "I4_1md", "property": "magnetic ground state among collinear orders", "method": {"name": "r²SCAN+U (U = 2.4 eV on Ni)", "program": "dft", "known_error": "On oxides and halides with a U in our tests, it told rightly whether a magnet has a net moment or is an antiferromagnet in 158 of 184, missed measured ordered moments by 0.3 μB on average, and gave an order to 10 of 11 that really have none. Its competing phases and elements may have used one too. Put on one zero, their energies agreed within 0.13 meV per atom in nine of ten, but about one magnetic run in fifty ended in another state."}, "notes": ["The moments are spins alone, and a site's is that within a sphere whose radius is about 0.4 of its atom's shortest bond.", "A label such as O1 counts that element's sites, in the structure's order.", "The values with spin–orbit coupling rest on a further run, with no atom moved and the spins started along c. All the others leave it out.", "In our tests on oxides, the gap in r²SCAN with a U missed measured ones by 0.5 eV on average, and was about as often too wide as too narrow."], "caution": "Some of these results are doubtful; see the notes after them.", "structure": {"cell": {"a": 6.614, "c": 5.885}, "sites": [["Ni", "4a", 0, 0, 0], ["Ta", "4a", 0, 0, 0.4958], ["O", "8b", 0, 0.1905, 0.2457], ["O", "8b", 0, 0.1975, 0.7545]], "relaxed_in": "r²SCAN+U (U = 2.4 eV on Ni)", "starting_structure": "a calculated one from the Alexandria database"}, "values": {"magnetic_order": "ferromagnetic", "kind_of_order_is_decided_in_this_method": true, "net_moment_μB_per_formula_unit": 1.0, "magnetisation_T": 0.18, "site_moments_μB": {"Ni": 1.17, "O1": -0.1}, "with_spin_orbit": {"sizes_of_spin_moments_μB": {"Ni": 1.16}, "net_spin_moment_μB_per_formula_unit": 1.0}, "without_it_on_the_same_k_points": {"sizes_of_spin_moments_μB": {"Ni": 1.17}, "net_spin_moment_μB_per_formula_unit": 1.0}, "list_of_orders": [{"order": "parallel spins", "energy_meV_per_magnetic_atom": 0}, {"order": "spins opposed in 1/4 of the Ni–Ni pairs at 3.62 Å and none at 6.61 Å", "energy_meV_per_magnetic_atom": 43}, {"order": "spins opposed in 1/4 of the Ni–Ni pairs at 3.62 Å and half at 6.61 Å", "energy_meV_per_magnetic_atom": 44}, {"order": "spins opposed in half of the Ni–Ni pairs at 3.62 Å and none at 6.61 Å", "energy_meV_per_magnetic_atom": 81}, {"order": "spins opposed in all of the Ni–Ni pairs at 3.62 Å and none at 6.61 Å", "energy_meV_per_magnetic_atom": 155}]}, "ground_state": {"method": "r²SCAN+U", "program": "dft", "energy_above_hull_meV_per_atom": 90}, "notes_on_the_results": {"notes": ["By their coarse meshes of k-points, the list's energies can be several meV off.", "This is the lowest state found from eight collinear starts. The list's distances and energies, per Ni, are from rougher runs with fewer k-points, on the structure relaxed from parallel spins. With the two compared states relaxed and with the full k-points, the best other state of short period lies 38 meV per Ni higher. An order that turns over less often, as with two layers up and two down, lies closer to parallel spins, at +36 meV per Ni with the full k-points, but isn't counted as the best other state. The list leaves out further states, from +81 up.", "The electrons with a U may settle in several states, and this is the lowest that a search found in this cell."]}}